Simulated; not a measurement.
{"formula": "Cu2In2SeS3", "space_group": "C2", "property": "surface energy and band edges", "of": {"face": "(2 0 -1)", "terminations": ["half a plane of Cu, with Se at 0.67 Å beneath it as cut", "half a plane of Cu, with S at 0.45 Å beneath it as cut"]}, "method": {"name": "r²SCAN on a slab", "program": "dft"}, "notes": ["The cut leaves half of one plane on each side, and a face that ends in a whole plane can have very different values.", "The cut breaks 7.1 Cu–S (2.30 Å), 2.8 In–Se (2.59 Å) and 1.4 Cu–Se (2.46 Å) bonds per nm², for the two new faces together.", "The slab's two sides differ, so its energy and stress are their means, and any pair of numbers is in the order of the terminations.", "The slab is bare and stoichiometric. A learned potential (PET-OMat) chose its cut.", "The remaining notes are on the crystal's structure and ground state.", "r²SCAN puts Cu's and Ag's filled d levels too high, so such a compound's gap is typically 0.6 to 1.1 eV too narrow, and can close."], "caution": "Some of these results are doubtful; see the notes after them.", "structure": {"cell": {"a": 12.565, "b": 5.593, "c": 5.586, "beta": 116.28}, "sites": [["Cu", "4c", 0.1324, 0, 0.3984], ["In", "4c", 0.1263, 0.4805, 0.8717], ["Se", "2a", 0, 0.7727, 0], ["S", "2b", 0, 0.2086, 0.5], ["S", "4c", 0.25, 0.7368, 0.7243]], "relaxed_in": "r²SCAN", "starting_structure": "a calculated one from the Open Quantum Materials Database", "slab": {"atoms": 64, "thickness_A": 20.0, "surface_cell": {"a": 6.89, "b": 10.49, "gamma": 102.9}}}, "values": {"mean_surface_energy_J_per_m2": null, "ionisation_energy_eV": null, "electron_affinity_eV": null}, "ground_state": {"method": "r²SCAN", "program": "dft", "energy_above_hull_meV_per_atom": 3, "magnetic_order": "none"}, "notes_on_the_results": {"notes": ["As cut, the slab seems to have an electric field inside, from a polar cut or from charge that passes between its sides, and it wasn't relaxed. Another termination of this face needn't have one. Such a field tilts a slab's levels, and makes its energy depend on its thickness. So its figures are unreliable, and none is given as a value."], "on_the_method": {"known_error": "None applies, since it gives no value."}}, "run_times": {"this_property": ["The learned potential PET-OMat, first guess at the structure, which DFT may not use (8 atoms): 12 s on 4 vCPUs (AMD EPYC).", "The learned potential PET-OMat, screening and relaxations of candidate slabs, 3 runs (at most 128 atoms): from 54 s (1 face) to 5.6 min (15 faces) on 16 vCPUs (AMD EPYC), summing to 7.5 min.", "r²SCAN single point, 16 runs: from 21 s (16 atoms, 105 k-points) to 4.3 min (64 atoms, 48 k-points, cell with vacuum) on 16 vCPUs (AMD EPYC), summing to 15 min.", "r²SCAN single point, 7 runs: from 37 s (8 atoms, 210 k-points) to 47 s (24 atoms, 9 k-points, cell with vacuum) on 4 vCPUs (AMD EPYC), summing to 4.8 min.", "r²SCAN relaxation in a fixed cell, 8 runs (16 k-points, cell with vacuum): from 28 s (24 atoms, 5 steps) to 43 s (32 atoms, 5 steps) on 16 vCPUs (AMD EPYC), summing to 4.9 min.", "r²SCAN single point with band energies, 4 runs (32 atoms, 30 k-points, bands at 29 k-points, cell with vacuum): 70 to 81 s each on 16 vCPUs (AMD EPYC), summing to 5.0 min.", "r²SCAN single point with band energies, 2 runs (8 atoms, bands at 1 k-point): 17 s (100 k-points) and 19 s (135 k-points) on 4 vCPUs (AMD EPYC).", "HSE06 single point (8 atoms, 100 k-points): 20 s on 16 vCPUs (AMD EPYC).", "HSE06 single point, 4 runs (24 atoms, 9 k-points, cell with vacuum): 8.6 to 9.8 min each on 16 vCPUs (AMD EPYC), summing to 37 min.", "Together these used 19 vCPU-hours.", "These runs were for 5 cuts of its faces together."]}}